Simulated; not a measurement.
{"formula": "Rb2PuI4Br2", "space_group": "C2/m", "property": "magnetic ground state among collinear orders", "method": {"name": "r²SCAN+U (U = 1 eV on Pu)", "program": "dft", "known_error": "Our tests don't give its error for the magnetic order of a compound of Np or Pu, and it can choose the wrong order, or give one to a crystal that really has none."}, "notes": ["The moments are spins alone, and a site's is that within a sphere whose radius is about 0.4 of its atom's shortest bond.", "The values with spin–orbit coupling rest on a further run, with no atom moved and the spins started along c. All the others leave it out. A small change in an actinide's spin doesn't show that the coupling matters little.", "The moments on plutonium are the spins alone, without the orbital moment, which opposes the spin and is usually as large or larger. The real moments on plutonium, and their order, may be quite different, or they may vanish."], "caution": "Some of these results are doubtful; see the notes after them.", "values": {"magnetic_order": "antiferromagnetic", "kind_of_order_is_decided_in_this_method": true, "net_moment_μB_per_formula_unit": 0.0, "site_moments_μB": {"Pu": [4.17, -4.17], "I": [0.06, -0.06], "Br": [0.05, -0.05]}, "with_spin_orbit": {"sizes_of_spin_moments_μB": {"Pu": 3.97}}, "without_it_on_the_same_k_points": {"sizes_of_spin_moments_μB": {"Pu": 4.17}}, "list_of_orders": [{"order": "the ground state's order (spins opposed in half of the Pu–Pu pairs at 8.03 Å and half at 8.15 Å)", "energy_meV_per_magnetic_atom": -4.9}, {"order": "spins opposed in all of the Pu–Pu pairs at 8.03 Å and none at 8.15 Å", "energy_meV_per_magnetic_atom": -1.0}, {"order": "spins opposed in all of the Pu–Pu pairs at 8.03 Å and all at 8.15 Å", "energy_meV_per_magnetic_atom": -0.8}, {"order": "parallel spins", "energy_meV_per_magnetic_atom": 0}]}, "structure": {"cell": {"a": 14.059, "b": 8.261, "c": 8.596, "beta": 128.92}, "sites": [["Rb", "4i", 0.2496, 0, 0.7757], ["Pu", "2a", 0, 0, 0], ["I", "8j", 0.0367, 0.2514, 0.2864], ["Br", "4i", 0.2446, 0, 0.1765]], "relaxed_in": "r²SCAN+U (U = 1 eV on Pu)", "starting_structure": "a calculated one from the Alexandria database"}, "ground_state": {"method": "r²SCAN+U", "program": "dft", "energy_above_hull_meV_per_atom": 45}, "notes_on_the_results": {"notes": ["By their coarse meshes of k-points, the list's energies can be several meV off.", "Spins are opposed in half of the Pu–Pu pairs at 8.03 Å and in half at 8.15 Å. The spins form alternating (1 1 −1) layers, 6.0 Å apart. With its spins parallel, the net moment is 4.00 μB per formula unit, which counts the spin outside the spheres too.", "This is the lowest state found from five collinear starts. The list's distances and energies, per Pu, are from rougher runs with fewer k-points, on the structure relaxed from parallel spins. With the full k-points, and relaxed only where that promised a gain, this state lies 4.8 meV per Pu below parallel spins. Relaxing this order promised next to no gain, so its structure is the one to which the parallel start relaxed. The list leaves out further states, from +1.0 up.", "The electrons with a U may settle in several states, and this is the lowest that a search found in this cell."]}}